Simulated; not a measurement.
{"formula": "C6H6NBr", "space_group": "P2_1/m", "property": "band gap under pressure", "method": {"name": "r²SCAN+rVV10, from cells of slightly less and more volume with the shape and atoms relaxed, at 0 K", "program": "dft", "known_error": "In our tests of r²SCAN on nine mostly stiff crystals without moments, the gap's dE/d ln V was on average 1.0 eV from the measured one and its dE/dP 7 meV per GPa, though a soft crystal's error per GPa can be many times that."}, "notes": ["Its molecules, chains or layers are only weakly bound to one another, so the modulus, and any slope per GPa, is rough.", "The remaining notes are on the crystal's structure and ground state.", "In a crystal of molecules, the gap in r²SCAN+rVV10 was typically 35 to 45% narrower than by G₀W₀ in our tests."], "caution": "Some of these results are doubtful; see the notes after them.", "structure": {"cell": {"a": 6.083, "b": 6.405, "c": 7.804, "beta": 92.92}, "sites": [["C", "2e", 0.0262, 0.25, 0.4655], ["C", "2e", 0.0443, 0.25, 0.7559], ["C", "2e", 0.6688, 0.25, 0.2883], ["C", "2e", 0.6932, 0.25, 0.612], ["C", "2e", 0.7975, 0.25, 0.4566], ["C", "2e", 0.8171, 0.25, 0.7661], ["H", "2e", 0.1168, 0.25, 0.3489], ["H", "2e", 0.5142, 0.25, 0.6126], ["H", "2e", 0.7403, 0.25, 0.888], ["H", "2e", 0.7779, 0.25, 0.1817], ["H", "4f", 0.4366, 0.6118, 0.7237], ["N", "2e", 0.1482, 0.25, 0.6133], ["Br", "2e", 0.2255, 0.25, 0.9655]], "relaxed_in": "r²SCAN+rVV10", "starting_structure": "a measured one from the Crystallography Open Database"}, "values": {"gap_slope_with_pressure_meV_per_GPa": -86.0, "gap_slope_with_log_volume_eV": 0.9, "least_direct_gap_slope_with_log_volume_eV": 0.52, "hydrostatic_bulk_modulus_GPa": 10.5}, "ground_state": {"method": "r²SCAN+rVV10", "program": "dft", "energy_above_hull_meV_per_atom": 280, "band_gap_eV": 3.94, "magnetic_order": "none"}, "notes_on_the_results": {"notes": ["With 2% less and more volume (steps of 0.02 in ln V), and the shape and atoms relaxed, the pressure changes by +0.23 and −0.19 GPa, which is a bulk modulus of 10.5 GPa. Each 1% of volume changes a by 0.23%, b by 0.50% and c by 0.27%, and the angles too.", "The r²SCAN+rVV10 gap changes by −19 meV when squeezed and by +17 meV when stretched, so dE/d ln V is 0.90 eV and dE/dP is −86.0 meV per GPa.", "The least direct gap changes by −10 meV when squeezed and by +11 meV when stretched, so its dE/d ln V is 0.52 eV and its dE/dP is −50.0 meV per GPa.", "A slope of under 1 eV in the volume is within the method's error, so even its sign is unsure.", "The remaining notes are on the crystal's structure and ground state.", "Its volume ends 5% smaller than in the measured structure from which it began. The calculation leaves out thermal and zero-point expansion."]}, "run_times": {"this_property": ["r²SCAN+rVV10 relaxation in a fixed cell, 9 runs (28 atoms, 120 k-points): from 7 s (1 step) to 21 s (8 steps) on 16 vCPUs, summing to 1.9 min.", "r²SCAN+rVV10 single point with band energies, 3 runs (28 atoms, 36 k-points): from 6 s (bands at 61 k-points) to 6 s (bands at 53 k-points) on 16 vCPUs (AMD EPYC), summing to 18 s.", "Together these used 35 vCPU-minutes."]}}